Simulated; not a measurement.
{"property": "binding energies and charge levels of a defect pair", "host": "silicon", "formula": "Si", "space_group": "Fd-3m", "defect": "C on a site of Si next to an interstitial Co", "symbol": "C_Si–Co_i", "method": "The defects' values and the gaps are calculated by DFT, and not measured. The main ones are the hybrid HSE06's, with r²SCAN's beside them where those were obtained. The program is the DFT code, a plane-wave PAW code, at 420 eV, with one mean-value k-point in each supercell. In every functional the cell is held at r²SCAN's lattice, and the host's sites and the distances between them are r²SCAN's. At each charge r²SCAN relaxed many starts in the small cell (sites, bonds made or broken, spins and random moves), and the best of those in the main cell. HSE06 then relaxed the best few at the charges that might be stable, with further starts where a carrier might settle on one atom. In the main cell the lowest states' energies add r²SCAN's change from that k-point to a 2×2×2 mesh. Charged cells have Kumagai and Oba's correction (Phys. Rev. B 89, 195205), by our own code, with the static permittivity. Band edges are the perfect crystal's in the same functional, a hybrid's from a coarse mesh plus r²SCAN's change to a fine one, and they aren't shifted to the measured gap. As a check of the size, r²SCAN's lowest structures were relaxed again in the large cell. There is no spin–orbit coupling, dispersion term or vibrational energy. Each run's spin is collinear and fixed. Open shells with no net spin were tried only on dangling bonds in a covalent crystal, or where some moments had turned over by themselves. Holes on separate anions were mostly tried only with parallel spins, so their net spin is undecided.", "known_error": "Against 60 measured levels of pairs, most of them in Si and none a deep one in an oxide, this method's HSE06 missed by 0.09 eV on average and by at most 0.42, so close levels or spins may be in the wrong order, and 14 of the 60 came out metastable or at or beyond a band's edge. Against 18 measured binding energies HSE06 missed by 0.21 eV on average and by at most 0.74, nearly always binding too strongly. Other functionals' values weren't checked against measurements. Levels in wide-gap oxides and nitrides are probably less sure, since they move with the share of exact exchange. The large cell moved about 95% of r²SCAN's levels and bindings by 0.09 eV or less, though it tends to move a layered host's further. Searching 61 defects again, with three times the random moves, found a lower state in HSE06 for 5 of them, by 0.2 to 0.5 eV, and at 7 of 183 stable charges.", "definitions": "The two parts are nearest neighbours of their kinds of site, and an interstitial lies beside its partner or on an atom beside it. A binding energy is the separate parts' energy less the pair's, so it's positive where they attract. At a fixed charge the parts share it in the cheapest way that their counted states allow, which may leave a hole (h⁺) or an electron (e⁻) to the crystal. At a given Fermi level each has its own stable charge, and electrons come and go at that level. A neutral defect is the lowest of its neutral state and its charged ones with their carriers given to the crystal, at the band's edge or self-trapped. Each charge has the lowest sites, shape and spin that were found for it, so a level may join states on unlike sites. Levels are thermodynamic. Stable charges, structures and unlabelled values are HSE06's. A level at or just beyond an edge is of a localised state, and may lie inside the real gap, above all where HSE06's is too narrow. Another functional's values are for the same charges, from its own valence band, and may lie outside its own gap. They're left out where no such state was obtained in it, or its lowest isn't counted. A state isn't counted if a carrier has over 30% of its weight spread on the far half of the atoms, so shallow, hydrogen-like levels are missing, and such a donor or acceptor shows as charged across the gap. Nor is one in which the host breaks down at an extreme charge, by joining its anions with more holes than the parts bring or by further atoms leaving their sites, though most that have a milder charge's shape do count, as do most pairs with v_O at +2. Such states weren't searched in full. A state's energy is its cell's less the perfect cell's, with its electrons exchanged at the valence band's top and no reservoir for its atoms. Its nearest atoms are in Å from its middle. An atom's moment is the spin in its share of the cell, which can be a neighbour's dangling bond's. A small v is a vacancy.", "notes_with_values_in_HSE06_unless_they_name_another_method": ["Some of these results are doubtful; see the notes after them."], "band_gap_eV": {"HSE06": 1.14, "r2SCAN": 0.77}, "binding_energies": {"at_fixed_charge": [{"reaction": "C_Si(0) + Co_i(+1) → C_Si–Co_i(+1)", "binding_eV": {"HSE06": -0.22, "r2SCAN": -0.17, "r2SCAN_in_the_large_cell": -0.18}}, {"reaction": "C_Si(0) + Co_i(0) → C_Si–Co_i(0)", "binding_eV": {"HSE06": 0.34, "r2SCAN": 0.4, "r2SCAN_in_the_large_cell": 0.4}}], "by_fermi_level_in_HSE06": [{"fermi_level": "the valence band's top", "reaction": "C_Si(0) + Co_i(+1) → C_Si–Co_i(+1)", "binding_eV": {"HSE06": -0.22}}, {"fermi_level": "mid-gap", "reaction": "C_Si(0) + Co_i(+1) + e⁻ → C_Si–Co_i(0)", "binding_eV": {"HSE06": -0.18}}, {"fermi_level": "the conduction band's bottom", "reaction": "C_Si(0) + Co_i(0) → C_Si–Co_i(0)", "binding_eV": {"HSE06": 0.34}}], "between_neutral_defects_in_HSE06": {"binding_eV": {"HSE06": 0.34}, "with_their_carriers_in_the_crystal": []}}, "stable_charges_in_HSE06": [1, 0], "charge_transition_levels": [{"transition": "(+1/0)", "above_valence_band_eV": {"HSE06": 0.53, "r2SCAN": -0.04, "r2SCAN_in_the_large_cell": -0.05}, "below_conduction_band_in_HSE06_eV": 0.61}], "parts_alone": {"C_Si": {"stable_charges_in_HSE06": [0], "charge_transition_levels": []}, "Co_i": {"stable_charges_in_HSE06": [1, 0], "charge_transition_levels": [{"transition": "(+1/0)", "above_valence_band_eV": {"HSE06": 1.09, "r2SCAN": 0.53, "r2SCAN_in_the_large_cell": 0.53}, "below_conduction_band_in_HSE06_eV": 0.05}]}}, "states": [{"method": "HSE06, with r²SCAN's change to the finer mesh in its energy", "charge": 1, "stable_for_fermi_levels_eV": [0.0, 0.53], "net_spin_μB": 2, "structure": "One Co lies between the sites, with 9 Si at 2.39 to 2.68 Å and 1 C at 2.82 Å. One C lies on a 4-fold site of Si, with 4 Si at 2.01 to 2.03 Å. Those two atoms are 2.82 Å apart. Its largest moments, in μB, are 1.79 on Co.", "energy_eV": {"HSE06": -4736.712}, "of_which_Kumagai_Oba_correction_eV": 0.133, "nearest_atoms": ["Co 0.00 1.41 0.00", "C 0.00 -1.41 0.00", "Si 1.17 -2.56 1.17", "Si -1.17 -2.56 -1.17", "Si -1.20 -0.28 1.20", "Si 1.20 -0.28 -1.20", "Si -1.41 2.75 -1.41", "Si 1.41 2.75 1.41", "Si -2.67 1.28 -0.01", "Si 0.01 1.28 2.67", "Si -0.01 1.28 -2.67", "Si 2.67 1.28 0.01", "Si 0.00 4.09 0.00"], "next_state_found": {"method": "HSE06, with r²SCAN's change to the finer mesh in its energy", "higher_by_eV": {"HSE06": 0.13}, "net_spin_μB": 2, "structure": "One C lies on a 4-fold site of Si, with 4 Si at 2.01 to 2.03 Å and 1 Co at 2.55 Å. One Co lies between the sites, with 9 Si at 2.32 to 2.68 Å and 1 C at 2.55 Å. Those two atoms are 2.55 Å apart. Its largest moments, in μB, are 1.74 on Co."}}, {"method": "HSE06, with r²SCAN's change to the finer mesh in its energy", "charge": 0, "stable_for_fermi_levels_eV": [0.53, 1.14], "net_spin_μB": 1, "structure": "One Co lies between the sites, with 9 Si at 2.34 to 2.66 Å. One C lies on a 4-fold site of Si, with 4 Si at 1.97 to 1.99 Å. Those two atoms are 3.12 Å apart. Its largest moments, in μB, are 1.12 on Co.", "energy_eV": {"HSE06": -4736.183}, "of_which_Kumagai_Oba_correction_eV": 0, "nearest_atoms": ["Co 0.00 0.00 -1.56", "C 0.00 0.00 1.56", "Si 1.17 1.17 2.64", "Si -1.17 -1.17 2.64", "Si -1.07 1.07 0.27", "Si 1.07 -1.07 0.26", "Si 1.42 1.42 -2.76", "Si -1.42 -1.43 -2.76", "Si 0.00 0.00 -4.06", "Si 0.03 2.63 -1.28", "Si -2.63 -0.04 -1.28", "Si 2.64 0.03 -1.28", "Si -0.03 -2.64 -1.28"], "next_state_found": {"method": "HSE06", "higher_by_eV": {"HSE06": 0.48}, "net_spin_μB": 1, "structure": "One Co lies between the sites, with 1 C at 1.92 Å and 6 Si at 2.20 to 2.76 Å. One C lies 0.37 Å from a 4-fold site of Si, with 1 Co at 1.92 Å and 3 Si at 1.94 to 1.99 Å. Those two atoms are 1.92 Å apart. Its largest moments, in μB, are 1.23 on Co and -0.12 on Si."}}, {"method": "HSE06, with r²SCAN's change to the finer mesh in its energy", "charge": -1, "stable_for_fermi_levels_eV": null, "net_spin_μB": 0, "structure": "One Co lies between the sites, with 9 Si at 2.25 to 2.81 Å. One C lies on a 4-fold site of Si, with 4 Si at 1.96 to 1.99 Å. Those two atoms are 3.15 Å apart.", "energy_eV": {"HSE06": -4734.698}, "of_which_Kumagai_Oba_correction_eV": 0.073}], "search": {"charges_tried": [-3, -2, -1, 0, 1, 2, 3], "r2SCAN_relaxations_in_the_small_cell": 387, "r2SCAN_relaxations_in_the_main_cell": 41, "HSE06_relaxations": 10}, "host_crystal": {"lattice": "relaxed in r²SCAN", "primitive_cell_Å": ["0.0000 2.7221 -2.7221", "-2.7221 -2.7221 0.0000", "0.0000 2.7221 2.7221"], "atoms_Å": ["Si -2.0415 0.6805 -2.0416", "Si -0.6805 2.0416 2.0416"], "static_permittivity_in_r2SCAN_xx_yy_zz": [11.7, 11.7, 11.7], "supercells": {"small": {"atoms": 64, "nearest_image_Å": 10.9}, "main": {"atoms": 216, "nearest_image_Å": 16.3, "matrix": [[-3, -6, -3], [-3, 0, 3], [-3, 0, -3]], "k_point": [0.23, -0.23, -0.25]}, "large": {"atoms": 512, "nearest_image_Å": 21.8}}}, "notes_on_the_results": {"notes_with_values_in_HSE06_unless_they_name_another_method": ["Co_i(0) has another spin within 0.1 eV, so its spin is undecided."]}, "run_times": ["search of many r²SCAN relaxations, four at a time, in the small cell, 10 runs (64 to 65 atoms): 559 to 1,833 s each on 16 vCPUs (AMD EPYC).", "r²SCAN relaxation, in the main cell, 42 runs: 70 to 667 s each on 8 vCPUs (AMD EPYC, Intel Xeon).", "HSE06 band edges, in the primitive cell (2 atoms): 7 s on 32 vCPUs (AMD EPYC).", "r²SCAN band edges, in the primitive cell, 2 runs (2 atoms): 6 to 14 s each on 32 vCPUs (AMD EPYC).", "HSE06 relaxation, in the main cell, 11 runs: 7 to 43 s each on one H100.", "r²SCAN single point, in the main cell on 2×2×2 k-points, 17 runs: 87 to 400 s each on 16 vCPUs (AMD EPYC).", "r²SCAN single point, in the main cell, 6 runs: 81 to 170 s each on 8 vCPUs (AMD EPYC, Intel Xeon).", "r²SCAN relaxation, in the large cell: 113 s on 32 vCPUs (AMD EPYC).", "r²SCAN relaxation, in the large cell, 3 runs: 9 to 18 s each on one H100."]}